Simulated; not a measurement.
{"formula": "RbCrP2S7", "space_group": "C2", "property": "refractive index and optical absorption", "method": {"name": "r²SCAN by independent particles, moved to HSE06's gap, without excitons, local fields, phonons or spin–orbit coupling", "program": "dft", "known_error": "We have no test on magnets, and in our tests on 54 other crystals with direct gaps over 1.2 eV, it missed the refractive index measured below the gap by 3% on average."}, "notes": ["In a magnet one shift for all transitions is crude, and those within an ion's own shell, which colour many such crystals, are missing.", "HSE06 can open a false gap in a magnetic chalcogenide, pnictide or intermetallic compound of V, Cr, Fe, Co or Ni that is really a metal, or make a real gap far too wide: in one of our tests three times the measured one.", "The onsets share the error of HSE06's gap. In our tests on 44 magnetic insulators of 3d metals, HSE06 missed the measured gap, mostly an edge of absorption, by 0.7 eV on average, and was usually too wide.", "The remaining notes are on the crystal's structure and ground state.", "r²SCAN can choose the wrong magnetic order, or give one to a crystal that really has none."], "caution": "The crystal's structure or ground state is in some doubt; see the notes after the results.", "values": {"refractive_index_at_long_wavelengths": 2.22, "electronic_permittivity": 4.92, "refractive_index_at_589_nm": 2.33, "refractive_index_at_589_nm_by_polarisation": {"perpendicular to the ab plane": 2.19, "along b": 2.37, "along a": 2.43}, "birefringence_at_long_wavelengths": 0.186, "birefringence_at_589_nm": 0.239, "abbe_number": 13, "onset_of_direct_absorption_at_1_per_μm_eV": 3.14, "onset_above_band_gap_eV": 0.06, "onset_of_direct_absorption_at_10_per_μm_eV": 3.5, "direct_absorption_at_589_nm_per_μm": 0, "efficiency_of_an_ideal_solar_cell_0.5_μm_thick_by_direct_absorption_percent": 3.1}, "structure": {"cell": {"a": 8.606, "b": 9.685, "c": 6.596, "beta": 96.92}, "sites": [["Rb", "2a", 0, 0, 0], ["Cr", "2b", 0, 0.4004, 0.5], ["P", "4c", 0.2017, 0.7469, 0.5755], ["S", "2b", 0, 0.8754, 0.5], ["S", "4c", 0.1445, 0.5731, 0.717], ["S", "4c", 0.1631, 0.3714, 0.2289], ["S", "4c", 0.1797, 0.2306, 0.6698]], "relaxed_in": "r²SCAN", "starting_structure": "a calculated one from the Open Quantum Materials Database"}, "ground_state": {"method": "r²SCAN", "program": "dft", "energy_above_hull_meV_per_atom": 0, "magnetic_order": "antiferromagnetic"}, "notes_on_the_results": {"notes": ["Every transition is moved up by 0.94 eV, which makes the least direct gap 3.13 eV, as in HSE06. The band gap in HSE06 is 3.08 eV, and without phonons nothing is absorbed between the two.", "The transition across r²SCAN's least direct gap is weak: its Kane energy 2|p|²/m is 0.13 eV, as a mean over polarisations. The first transition at that point whose mean Kane energy is 1 eV or more lies 1.04 eV higher.", "Some polarisation reaches 1 per μm at 3.13 eV, and at 3.31 eV all of them do, a spread of 0.18 eV. The first polarisation lies along b and the last at 28° from c, 90° apart.", "Up to 10 eV, the mean ε₂, smoothed by 0.1 eV, has peaks of 5.2 at 5.0 eV and 4.9 at 7.1 eV.", "Sunlight (AM1.5G) offers 1.5 mA/cm² above the band gap of 3.08 eV, of which a film 500 nm thick on a mirror, with no reflection at its front, absorbs 1.2 by direct transitions. With only the radiative loss of a perfect absorber with that gap, a film's efficiency would be 3.1%.", "The remaining notes are on the crystal's structure and ground state.", "Without a U, the gap in r²SCAN of a compound with moments on an open d shell can be several times too narrow."]}, "run_times": {"this_property": ["HSE06 single point with band energies (22 atoms, 16 k-points, bands at 4 k-points, spin-polarised): 45 s on 32 vCPUs (Intel Xeon).", "r²SCAN single point with independent-particle optics (22 atoms, 72 k-points, 185 bands, k·p interpolation between the k-points, spin-polarised): 2.8 min on 16 vCPUs (Intel Xeon).", "r²SCAN single point with independent-particle optics (22 atoms, 72 k-points, 1 k-point for the optics, 49 empty bands, spin-polarised): 61 s on 16 vCPUs (Intel Xeon).", "Together these used 85 vCPU-minutes."]}}